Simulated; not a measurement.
{"formula": "UGeO4", "space_group": "I4_1/a", "property": "orbital make-up of the electronic states", "method": {"name": "r²SCAN+U (U = 1 eV on uranium), with Löwdin's projections of the states", "program": "dft", "known_error": "We haven't tested it with a U on an f shell, and without a U another choice of orbitals often changes a share by 10 to 60% of itself, and typically moves a centre by 0.1 eV, or by 0.3 for an early metal's d and 0.7 for a metal's p."}, "notes": ["The DFT code projects the states on free atoms' orbitals, made orthogonal by Löwdin's method, and our own script averages over energy, so counts and shares are approximate.", "A shell's centre is the mean energy of the middle 80% of its filled states, over all its element's atoms, and its marks are the means around their 10% and 90% points. Its count includes its share of the bonds, so a formally empty shell has one too.", "What a shell has below the lowest energy that is counted, as in the 2s bands of N, O and F, is left out, so its count can be short.", "Energies are from the valence-band top, and states are counted down to −12 eV, or −17 for Ge 4s. A shell may have gaps between its marks, so its centre is a mean and needn't be a level. Weight in a distant band can pull a mark far out, and the centre too.", "The U lowers the filled states of the shell that it acts on and raises the empty ones, so these figures depend on its size.", "In reality the 5f states of U are much changed by spin–orbit coupling and by correlation, which are left out, so their figures are only a rough guide.", "The shares of the highest filled and the lowest empty state are means over any states that are degenerate with them. Those within 0.3 eV can differ, since a flatter band nearby can outweigh that state.", "The rest of the states lies in shells that aren't named, such as most elements' outer s, or in no orbital, as between the atoms. Most metals' empty p shells aren't projected on, so their neighbours' counts and shares take in part of that weight.", "The d shell of U is wide enough to take in part of the neighbours' states, so its weight in the filled states can be too high.", "The remaining notes are on the crystal's structure and ground state.", "The ground state's moments on uranium are the spins alone, without the orbital moments that spin–orbit coupling brings. The real moments on uranium, and their order, may be quite different, or they may vanish.", "In our tests on UO₂, CeO₂ and CeF₃, the gap in r²SCAN+U was about 1 to 3 eV too narrow (against the measured gaps in Chen and Kaltsoyannis, J. Phys. Chem. C 126, 11426, 2022; Lukens et al., Chemical Science, 2023; and Itoh et al., Journal of Luminescence, 2009).", "With spin–orbit coupling a gap in r²SCAN+U is usually too narrow, so it needn't be nearer the real one than the gap without.", "r²SCAN+U can choose the wrong magnetic order, or give one to a crystal that really has none."], "caution": "The crystal's structure or ground state is in some doubt; see the notes after the results.", "structure": {"origin_choice": 2, "cell": {"a": 5.095, "c": 11.318}, "sites": [["U", "4a", 0, 0.25, 0.125], ["Ge", "4b", 0, 0.25, 0.625], ["O", "16f", 0.157, 0.0057, 0.2962]], "relaxed_in": "r²SCAN+U (U = 1 eV on uranium)", "starting_structure": "a calculated one from the Materials Project"}, "values": {"filled_shells": {"U 6d": {"electrons_per_atom": 1.4, "centre_eV": -4.93, "lower_mark_eV": -7.1, "upper_mark_eV": -3.1}, "U 5f": {"electrons_per_atom": 2.6, "centre_eV": -0.99, "lower_mark_eV": -4.3, "upper_mark_eV": 0.0}, "Ge 4s": {"electrons_per_atom": 0.5, "centre_eV": -8.56, "lower_mark_eV": -9.0, "upper_mark_eV": -7.5}, "Ge 4p": {"electrons_per_atom": 0.9, "centre_eV": -5.81, "lower_mark_eV": -6.6, "upper_mark_eV": -4.3}, "O 2p": {"electrons_per_atom": 4.9, "centre_eV": -4.0, "lower_mark_eV": -6.7, "upper_mark_eV": -2.3}}, "shares_within_0.3_eV_of_the_valence_band_top_percent": {"U 5f": 88, "O 2p": 9, "U 6d": 1, "the rest": 1}, "shares_within_0.3_eV_of_the_conduction_band_bottom_percent": {"U 5f": 92, "O 2p": 4, "U 6d": 2, "Ge 4s": 1, "the rest": 1}, "shares_of_the_highest_filled_state_percent": {"U 5f": 85, "O 2p": 12, "U 6d": 1, "the rest": 1}, "shares_of_the_lowest_empty_state_percent": {"U 5f": 94, "O 2p": 3, "U 6d": 2, "Ge 4s": 1, "the rest": 1}}, "ground_state": {"method": "r²SCAN+U", "program": "dft", "energy_above_hull_meV_per_atom": 9, "magnetic_order": "antiferromagnetic"}, "notes_on_the_results": {"notes": ["The remaining notes are on the crystal's structure and ground state.", "An order of the f orbitals strains the crystal by up to 0.5% and shifts atoms by up to 0.04 Å, which is averaged out in the structure that is given.", "The electrons with a U may settle in several states, and this is the lowest that a search found in this cell."]}, "run_times": {"this_property": ["r²SCAN+U single point with density of states (24 atoms, 72 k-points, 648-point k-mesh for the density of states, spin-polarised): 3.1 min on 16 vCPUs (AMD EPYC)."]}}